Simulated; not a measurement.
{"material": "amorphous SiO₂/largely crystalline HfO₂ with an oxide layer of 75% Pr and 25% Zr", "family": "dipole layers between amorphous silica and largely crystalline hafnia", "design": {"dopant": "Zr", "codopant": "Pr", "share": 75}, "added_cations_1e14_per_cm2": {"Pr": 5.44, "Zr": 1.81}, "method": "Learned potentials made this structure. NEP89 quenched the two films, and PET-MAD relaxed them, and then, with every mass set to 25 u, melted the middle of the stack at 5000 K, held it at 3200 K for 4.5 ps, cooled it to 1400 K in 9 ps and then to 100 K, and relaxed it. r²SCAN in our DFT code at 500 eV (PAW, Γ point, dipole correction) then relaxed it for up to 12 steps, towards 0.12 eV/Å. Atoms tagged 0 stayed where the potentials put them, and those tagged 2 moved as one body. The undoped stacks' and crystalline oxides' values were calculated beforehand in our DFT code, with the same PAW files. A threshold shift is the vacuum step of a blank, which is the same stack with a layer of HfO₂, less this stack's. The learned potential is poor for open 4f shells, so it melted La in place of Pr, and only the DFT relaxation tells the two apart. There Pr is trivalent, with its 4f electrons held in the core, so their levels are left out of the gap.", "check_against_measurements": "This method missed its check: for six elements, differences between mean shifts were 0.32 V off, where 0.25 was allowed and predicting no change gives 0.44. That supports a large change's direction, and not its size. The other quantities are unchecked. No measured shift was compared for Pr. No measured shift was compared for Zr.", "limits": "There is no silicon channel, gate metal or fixed charge, and the layer was put at the interface by hand. The potentials have no explicit long-range electrostatics. PET-MAD's energies favour large dipoles more than r²SCAN's do, so it probably exaggerates differences between layers. The slab's free faces can set its gap. The melt's height is fixed by an assumed volume for each oxide, which the added thickness mostly repeats.", "note": "This is one small glass. Its step scatters from glass to glass by 0.6 to 1.2 V, depending on the layer, so only the mean of many is a prediction. A state's shares are as our DFT code divides it among the atoms, and another division would give other shares.", "caution": "Some of these results are doubtful; see the notes after them.", "zero_of_the_shifts": "The blank only adds HfO₂ to HfO₂, which should shift nothing, yet its vacuum step lies 0.26 ± 0.05 V from that of the stack with no layer, for an unknown cause. So the zero of these shifts is unsure by about that much, and those from the blank were mostly more negative than the measured ones.", "threshold_shift_of_all_cells_V": {"mean": -0.411, "standard_error": 0.062, "cells": 128, "mean_from_the_stack_with_no_layer": -0.146}, "r2SCAN": {"vacuum_step_hafnia_less_silica_eV": -1.935, "slab_gap_eV": 3.959, "highest_filled_state_shares": {"O": 0.95, "Si": 0.02, "Hf": 0.01, "Zr": 0.01, "Pr": 0.02}, "lowest_empty_state_shares": {"O": 0.4, "Si": 0.0, "Hf": 0.58, "Zr": 0.01, "Pr": 0.01}, "threshold_shift_V": 0.919, "largest_force_left_eV_per_angstrom": 0.08, "dopants": {"Pr": {"effective_coordination_number": 6.0, "oxygen_bond_angstrom": 2.435, "share_of_its_oxygens_on_Si": 0.39, "share_of_its_oxygens_on_Hf": 0.61}, "Zr": {"effective_coordination_number": 6.27, "oxygen_bond_angstrom": 2.126, "share_of_its_oxygens_on_Si": 0.15, "share_of_its_oxygens_on_Hf": 0.77}}, "Si_O_Si_bridges": 42, "oxygens_on_one_Si": 13, "O_O_bonds": 0}, "structure_from_the_learned_potentials": {"cell_angstrom": [10.5, 10.5, 30.0], "elements": "O Si O O O Si Si Si Si O O Si O O O O Si O O O O O O Si O Si O O O O O Si O O O O Si O O Si O O Si O Si Si O O O Si Si Si Si O Si Si O Si O O O Si Si O O O O O O O O O O Hf O O O Hf Hf Hf O O O Hf O O O O Hf Hf Hf Hf O Hf Hf O O O O O Hf Hf O O O Hf Hf Hf O O O O O O O Hf O O O O O O O Hf O O Hf Hf Hf O O Hf O O O O Hf O O O O O O Hf O O O O O O O Zr Pr O O O Pr O O Pr Pr Pr Zr Pr O", "tags": "100111011111110000011000110101110111101010111000010100011101000001110001222211122121211111112122112221212221222211121112211212122111221122112212111111111111111111111", "positions_angstrom": [[2.837, 9.375, 12.177], [4.524, 10.298, 6.138], [1.972, 4.996, 6.684], [3.386, 0.147, 10.022], [4.348, 8.175, 16.113], [4.126, 3.04, 12.248], [3.104, 3.962, 7.255], [10.195, 4.281, 14.629], [6.099, 7.481, 10.175], [0.847, 8.283, 10.789], [8.91, 4.168, 13.592], [1.614, 8.257, 12.242], [3.389, 1.602, 12.158], [7.674, 5.014, 11.383], [4.598, 0.019, 7.776], [3.506, 0.895, 5.475], [0.924, 6.164, 7.15], [7.426, 4.479, 6.532], [9.435, 8.549, 8.848], [9.971, 4.576, 18.523], [6.872, 8.253, 11.435], [1.912, 10.171, 7.08], [0.801, 6.593, 8.719], [9.848, 1.529, 6.483], [0.711, 8.73, 13.474], [8.041, 5.445, 12.928], [3.828, 8.836, 5.914], [6.458, 0.382, 12.165], [4.62, 3.964, 6.588], [1.244, 5.565, 16.792], [3.147, 4.18, 12.876], [10.424, 7.534, 9.699], [3.237, 8.404, 8.433], [5.398, 2.681, 13.202], [6.669, 5.557, 13.853], [2.224, 6.739, 12.424], [2.634, 0.346, 11.442], [7.57, 10.186, 7.732], [7.41, 1.664, 14.423], [2.565, 8.672, 6.958], [8.659, 9.698, 12.787], [9.697, 3.078, 6.889], [6.091, 1.206, 13.562], [4.982, 6.233, 10.25], [2.445, 5.514, 13.464], [2.15, 1.126, 6.358], [9.974, 0.565, 7.796], [9.91, 5.659, 6.766], [6.497, 2.114, 7.119], [4.738, 4.711, 9.622], [7.138, 0.727, 6.548], [7.581, 9.785, 11.592], [8.919, 4.444, 7.237], [8.658, 4.427, 8.856], [4.135, 9.626, 9.061], [8.26, 5.581, 9.961], [5.414, 8.814, 9.588], [10.216, 5.757, 17.329], [6.092, 4.233, 8.734], [1.793, 8.325, 16.889], [2.488, 2.455, 7.254], [8.942, 10.105, 8.614], [6.124, 3.7, 7.19], [1.508, 7.546, 6.476], [8.492, 1.073, 5.703], [7.252, 6.706, 9.326], [8.33, 10.372, 10.194], [9.538, 6.425, 10.454], [3.309, 4.565, 8.72], [6.03, 0.002, 5.602], [0.724, 1.404, 5.626], [4.608, 3.644, 10.829], [3.64, 2.714, 22.707], [5.39, 3.831, 22.988], [0.143, 5.241, 22.506], [5.383, 5.202, 24.457], [3.367, 6.736, 18.478], [7.3, 0.041, 20.39], [7.129, 5.531, 20.367], [7.143, 1.248, 24.098], [7.141, 10.491, 22.516], [1.907, 1.287, 20.592], [1.889, 10.452, 24.47], [5.695, 7.047, 15.006], [7.137, 7.965, 22.699], [5.442, 9.653, 20.76], [1.891, 9.317, 20.856], [0.131, 1.911, 18.851], [2.823, 6.733, 16.528], [3.586, 0.023, 20.423], [0.135, 5.458, 20.415], [2.187, 2.61, 19.099], [3.628, 5.242, 22.506], [8.731, 2.828, 19.132], [8.894, 3.83, 22.991], [8.887, 5.204, 24.458], [1.756, 4.041, 20.671], [4.052, 1.65, 19.381], [8.895, 10.452, 24.468], [5.39, 10.453, 24.471], [5.388, 9.083, 22.998], [5.424, 3.059, 18.806], [3.637, 10.49, 22.514], [0.133, 9.468, 18.881], [0.142, 2.715, 22.709], [3.634, 6.493, 24.092], [1.891, 3.832, 22.995], [0.128, 0.296, 20.398], [0.142, 10.492, 22.51], [0.136, 7.966, 22.702], [5.394, 2.395, 24.517], [1.883, 7.645, 24.521], [8.902, 4.081, 20.837], [5.392, 4.056, 20.796], [9.37, 10.459, 15.93], [3.642, 1.245, 24.098], [9.315, 7.141, 17.084], [8.964, 6.638, 20.649], [5.691, 2.522, 16.91], [1.893, 2.394, 24.525], [5.388, 7.642, 24.52], [0.271, 6.807, 18.846], [9.479, 4.975, 15.94], [7.135, 6.495, 24.087], [1.947, 6.627, 20.618], [7.133, 5.241, 22.502], [3.614, 5.474, 20.325], [8.888, 9.083, 22.994], [0.142, 1.244, 24.098], [3.469, 9.475, 18.726], [5.299, 6.581, 20.362], [8.985, 7.997, 19.056], [7.144, 2.716, 22.704], [8.884, 7.645, 24.518], [5.775, 5.869, 16.494], [2.1, 1.681, 17.308], [1.886, 9.083, 22.995], [3.636, 7.966, 22.708], [8.918, 1.344, 20.598], [0.97, 5.081, 14.035], [1.887, 5.203, 24.468], [8.892, 2.395, 24.524], [8.918, 9.302, 20.839], [0.136, 6.497, 24.091], [7.149, 4.213, 18.762], [0.039, 2.75, 14.999], [7.347, 6.86, 18.846], [5.195, 0.367, 14.644], [3.606, 4.111, 18.758], [7.492, 9.506, 18.626], [1.083, 0.716, 11.455], [0.106, 1.441, 16.587], [7.161, 0.37, 16.393], [8.646, 2.28, 17.138], [6.848, 1.667, 19.308], [7.037, 8.382, 15.446], [3.176, 10.382, 16.021], [8.919, 6.724, 13.209], [3.433, 6.108, 14.634], [5.48, 7.941, 18.39], [9.383, 8.15, 14.849], [10.322, 0.696, 13.294], [1.834, 8.173, 19.097], [7.096, 3.9, 15.765], [1.286, 0.462, 15.14]]}, "structure_after_r2SCAN": {"cell_angstrom": [10.5, 10.5, 30.0], "elements": "O Si O O O Si Si Si Si O O Si O O O O Si O O O O O O Si O Si O O O O O Si O O O O Si O O Si O O Si O Si Si O O O Si Si Si Si O Si Si O Si O O O Si Si O O O O O O O O O O Hf O O O Hf Hf Hf O O O Hf O O O O Hf Hf Hf Hf O Hf Hf O O O O O Hf Hf O O O Hf Hf Hf O O O O O O O Hf O O O O O O O Hf O O Hf Hf Hf O O Hf O O O O Hf O O O O O O Hf O O O O O O O Zr Pr O O O Pr O O Pr Pr Pr Zr Pr O", "tags": "100111011111110000011000110101110111101010111000010100011101000001110001222211122121211111112122112221212221222211121112211212122111221122112212111111111111111111111", "positions_angstrom": [[2.891, 9.3, 12.075], [4.524, 10.298, 6.138], [1.972, 4.996, 6.684], [3.395, 0.178, 9.974], [4.439, 8.014, 15.804], [4.151, 2.929, 12.16], [3.104, 3.962, 7.255], [10.272, 4.137, 14.342], [6.074, 7.441, 10.138], [0.858, 8.314, 10.695], [8.96, 4.028, 13.351], [1.666, 8.188, 12.102], [3.428, 1.488, 12.158], [7.617, 4.966, 11.262], [4.598, 0.019, 7.776], [3.506, 0.895, 5.475], [0.924, 6.164, 7.15], [7.426, 4.479, 6.532], [9.435, 8.549, 8.848], [10.138, 4.354, 18.221], [6.852, 8.181, 11.406], [1.912, 10.171, 7.08], [0.801, 6.593, 8.719], [9.848, 1.529, 6.483], [0.761, 8.608, 13.342], [8.033, 5.309, 12.796], [3.828, 8.836, 5.914], [6.442, 0.312, 12.059], [4.62, 3.964, 6.588], [1.416, 5.311, 16.485], [3.101, 4.048, 12.677], [10.409, 7.531, 9.67], [3.237, 8.404, 8.433], [5.418, 2.605, 13.135], [6.67, 5.32, 13.72], [2.267, 6.659, 12.163], [2.645, 0.291, 11.395], [7.57, 10.186, 7.732], [7.501, 1.602, 14.233], [2.565, 8.672, 6.958], [8.617, 9.579, 12.759], [9.697, 3.078, 6.889], [6.137, 1.138, 13.453], [4.983, 6.181, 10.267], [2.466, 5.43, 13.197], [2.15, 1.126, 6.358], [9.974, 0.565, 7.796], [9.91, 5.659, 6.766], [6.497, 2.114, 7.119], [4.738, 4.669, 9.613], [7.138, 0.727, 6.548], [7.568, 9.704, 11.547], [8.919, 4.444, 7.237], [8.658, 4.427, 8.856], [4.135, 9.626, 9.061], [8.235, 5.601, 9.899], [5.399, 8.79, 9.582], [10.394, 5.531, 17.03], [6.092, 4.233, 8.734], [1.929, 8.054, 16.589], [2.488, 2.455, 7.254], [8.942, 10.105, 8.614], [6.124, 3.7, 7.19], [1.508, 7.546, 6.476], [8.492, 1.073, 5.703], [7.223, 6.712, 9.247], [8.345, 10.345, 10.194], [9.499, 6.446, 10.43], [3.309, 4.565, 8.72], [6.03, 0.002, 5.602], [0.724, 1.404, 5.626], [4.647, 3.522, 10.747], [3.82, 2.465, 22.355], [5.57, 3.582, 22.637], [0.323, 4.992, 22.155], [5.563, 4.953, 24.106], [3.534, 6.517, 18.192], [7.463, -0.202, 20.037], [7.301, 5.302, 20.02], [7.323, 0.999, 23.746], [7.32, 10.242, 22.164], [2.079, 1.033, 20.262], [2.069, 10.203, 24.118], [5.833, 6.941, 14.766], [7.317, 7.716, 22.347], [5.612, 9.403, 20.411], [2.075, 9.071, 20.511], [0.299, 1.697, 18.544], [3.001, 6.48, 16.24], [3.761, -0.226, 20.072], [0.312, 5.225, 20.085], [2.367, 2.376, 18.799], [3.808, 4.993, 22.155], [8.897, 2.598, 18.809], [9.073, 3.581, 22.64], [9.066, 4.955, 24.107], [1.935, 3.804, 20.357], [4.233, 1.433, 19.105], [9.075, 10.203, 24.116], [5.57, 10.204, 24.12], [5.567, 8.834, 22.647], [5.581, 2.832, 18.5], [3.817, 10.241, 22.163], [0.299, 9.238, 18.546], [0.322, 2.466, 22.357], [3.813, 6.244, 23.74], [2.07, 3.583, 22.643], [0.296, 0.066, 20.049], [0.322, 10.243, 22.159], [0.316, 7.717, 22.35], [5.574, 2.146, 24.166], [2.062, 7.396, 24.17], [9.069, 3.842, 20.504], [5.581, 3.824, 20.465], [9.486, 10.327, 15.656], [3.821, 0.996, 23.746], [9.502, 6.92, 16.778], [9.151, 6.408, 20.335], [5.814, 2.329, 16.62], [2.073, 2.145, 24.173], [5.568, 7.393, 24.168], [0.448, 6.571, 18.524], [9.59, 4.746, 15.704], [7.315, 6.246, 23.736], [2.113, 6.396, 20.306], [7.313, 4.992, 22.151], [3.782, 5.263, 19.981], [9.068, 8.834, 22.643], [0.322, 0.994, 23.747], [3.643, 9.272, 18.352], [5.479, 6.345, 20.012], [9.146, 7.756, 18.739], [7.324, 2.467, 22.352], [9.063, 7.396, 24.167], [5.764, 5.767, 16.278], [2.278, 1.444, 17.025], [2.066, 8.834, 22.643], [3.816, 7.716, 22.356], [9.073, 1.094, 20.253], [0.971, 5.047, 13.756], [2.067, 4.954, 24.117], [9.071, 2.146, 24.173], [9.081, 9.062, 20.496], [0.316, 6.248, 23.74], [7.312, 3.985, 18.411], [0.177, 2.608, 14.652], [7.541, 6.61, 18.512], [5.318, 0.246, 14.554], [3.768, 3.885, 18.431], [7.644, 9.269, 18.285], [1.106, 0.661, 11.348], [0.274, 1.286, 16.273], [7.273, 0.259, 16.207], [8.807, 2.128, 16.823], [7.015, 1.406, 18.922], [7.119, 8.25, 15.392], [3.282, 10.152, 15.745], [8.831, 6.615, 13.139], [3.509, 5.987, 14.322], [5.652, 7.707, 18.017], [9.475, 8.069, 14.698], [10.284, 0.611, 13.124], [2.001, 7.938, 18.758], [7.231, 3.76, 15.559], [1.375, 0.341, 14.842]]}, "notes_on_the_results": {"known_limit": "Where our DFT code holds a lanthanide's 4f shell in the core, it uses pslibrary's PAW files with an added f projector. That projector was set by agreement with VASP, so a repeat in VASP isn't wholly independent. "}, "run_times": ["melt and quench of 2 cells with the learned potential PET-MAD, 64 runs (165 atoms): 2,134 to 5,197 s each on 4 vCPUs (AMD EPYC, Intel Xeon).", "r²SCAN relaxation in our DFT code, 128 runs (165 atoms): 143 to 984 s each on 16 vCPUs (AMD EPYC, Intel Xeon).", "HSE06 single point in our DFT code, 4 runs (165 atoms): 661 to 1,002 s each on 16 vCPUs (AMD EPYC, Intel Xeon)."]}